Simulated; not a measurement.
{"series": "A radical breaks one of a surface atom's bonds (the etchant: Br; the atom's end groups: F₃; the atom's bonds to the solid: 1; the atom that the radical attacks: the reacting one; the earlier steps: 2 × F₂; the kind of bond: one to the solid)", "what_changes": "the surface and its site", "about": "These values are gathered from the members' own records, and the series may have further members that aren't given here. A pair of members is compared in the methods that have both. The methods disagree on it if two put it in opposite orders, each by more than any stated margin, and it's otherwise too close to tell if one is within that margin. Signs are counted likewise. A percentage is null where the mean size is within the margin. Agreement between methods doesn't show that they're right.", "quantities": [{"quantity": "the barrier from the lowest earlier minimum on the surface to the saddle, in eV", "methods_and_checks": [{"for": ["Ge(100)-(2×1), with one F on each dimer atom; site 1; (*Ge)GeF₃; bond to *Ge (a back bond)", "Ge(110), with one F on each top Ge atom; site 1; (*Ge)GeF₃; bond to *Ge (a back bond)", "Si(100)-(2×1), with one F on each dimer atom; site 1; (*Si)SiF₃; bond to *Si (a back bond)", "Si(110), with one F on each top Si atom; site 1; (*Si)SiF₃; bond to *Si (a back bond)", "Si(111), with one F on each top Si atom; site 1; (*Si)SiF₃; bond to *Si (a back bond)"], "about": "Plane-wave PAW DFT on slabs in the DFT code, with no zero-point terms. A learned potential proposed the structures, r²SCAN+rVV10 converged them, and any other method is a single point on those. For five abstractions of H from silanes and germane by H or Br atoms in the gas, whose measured activation energies are 0.03 to 0.22 eV, r²SCAN+rVV10 and HSE06-D3(BJ) gave no barrier, and CCSD(T) on r²SCAN+rVV10's paths was 67% too low, so all missed our mark. The highest step of one atom's removal didn't predict the measured activation energies of eight whole etches of Si and SiO₂, and missed our mark. Three of those, all by halogens or their atoms, had a stage for which no path to a stable product was found, and the other five were off by 0.8 eV on average (about 80%). RPBE has no dispersion term, so can put a state that dispersion binds, as it does a large adsorbed molecule, far too high. The methods' agreement is therefore also counted without it. A value “on a cluster” is a hybrid's on the slab, corrected to the named method on a cluster that is cut from it, and so isn't independent of that hybrid's."}, {"for": ["Ge(111), with one F on each top Ge atom; site 1; (*Ge)GeF₃; bond to *Ge (a back bond)"], "about": "Plane-wave PAW DFT on slabs in the DFT code, with no zero-point terms. A learned potential proposed the structures, r²SCAN+rVV10 converged them, and any other method is a single point on those. For five abstractions of H from silanes and germane by H or Br atoms in the gas, whose measured activation energies are 0.03 to 0.22 eV, r²SCAN+rVV10 and HSE06-D3(BJ) gave no barrier, and CCSD(T) on r²SCAN+rVV10's paths was 67% too low, so all missed our mark. The highest step of one atom's removal didn't predict the measured activation energies of eight whole etches of Si and SiO₂, and missed our mark. Three of those, all by halogens or their atoms, had a stage for which no path to a stable product was found, and the other five were off by 0.8 eV on average (about 80%). RPBE has no dispersion term, so can put a state that dispersion binds, as it does a large adsorbed molecule, far too high. The methods' agreement is therefore also counted without it."}], "members": [{"member": "Ge(100)-(2×1), with one F on each dimer atom; site 1; (*Ge)GeF₃; bond to *Ge (a back bond)", "note": "Only a later part of the step has a saddle. Earlier steps left its group in a pit, and the value includes the relief of any strain there."}, {"member": "Ge(110), with one F on each top Ge atom; site 1; (*Ge)GeF₃; bond to *Ge (a back bond)", "note": "Its own record lists a doubt. Earlier steps left its group in a pit, and the value includes the relief of any strain there. Its path was found by leading the etchant in along one line, and a free one may react elsewhere first.", "r²SCAN+rVV10": 0.27, "HSE06-D3(BJ)": 0.39, "rev-vdW-DF2": 0.14, "RPBE": 0.36, "ωB97M-V on a cluster": 0.4}, {"member": "Ge(111), with one F on each top Ge atom; site 1; (*Ge)GeF₃; bond to *Ge (a back bond)", "note": "No path was found. A search for the etchant's first reaction there has a record of its own. In the surface before the step F76 lies 2.4 Å under Ge46, where it may not get directly from the gas. Earlier steps left its group in a pit, and the value includes the relief of any strain there. In r²SCAN+rVV10 a rough line to a product, with no converged saddle, rose by 0.15 eV."}, {"member": "Si(100)-(2×1), with one F on each dimer atom; site 1; (*Si)SiF₃; bond to *Si (a back bond)", "note": "Its own record lists a doubt. Earlier steps left its group in a pit, and the value includes the relief of any strain there. Its path was found by leading the etchant in along one line, and a free one may react elsewhere first.", "r²SCAN+rVV10": 0.31, "CCSD(T) on a cluster": 0.69, "HSE06-D3(BJ)": 0.57, "rev-vdW-DF2": 0.2, "RPBE": 0.35, "ωB97M-V on a cluster": 0.61}, {"member": "Si(110), with one F on each top Si atom; site 1; (*Si)SiF₃; bond to *Si (a back bond)", "note": "Its own record lists a doubt. Earlier steps left its group in a pit, and the value includes the relief of any strain there.", "r²SCAN+rVV10": 0.43, "CCSD(T) on a cluster": 0.81, "HSE06-D3(BJ)": 0.71, "rev-vdW-DF2": 0.3, "RPBE": 0.53, "ωB97M-V on a cluster": 0.74}, {"member": "Si(111), with one F on each top Si atom; site 1; (*Si)SiF₃; bond to *Si (a back bond)", "note": "Its own record lists a doubt. In the surface before the step F74 lies 2.4 Å under Si46, where it may not get directly from the gas. Earlier steps left its group in a pit, and the value includes the relief of any strain there.", "r²SCAN+rVV10": 0.27, "CCSD(T) on a cluster": 0.59, "HSE06-D3(BJ)": 0.51, "rev-vdW-DF2": 0.19, "RPBE": 0.4, "ωB97M-V on a cluster": 0.51}], "agreement": {"margin": 0.03, "all methods but RPBE and ωB97M-V on a cluster and CCSD(T) on a cluster": {"on_each_member's_sign": {"agree": 4, "disagree": 0}, "on_each_pair's_order": {"agree": 4, "disagree": 0, "too_close_to_tell": 2}}, "all methods": {"on_each_member's_sign": {"agree": 4, "disagree": 0}, "on_each_pair's_order": {"agree": 3, "disagree": 1, "too_close_to_tell": 2}}, "HSE06-D3(BJ) against r²SCAN+rVV10": {"on_each_member's_sign": {"agree": 4, "disagree": 0}, "on_each_pair's_order": {"agree": 5, "disagree": 0, "too_close_to_tell": 1}, "mean_difference": 0.225, "mean_absolute_difference_as_percent_of_the_mean_size": 70.3, "mean_absolute_difference_in_changes_between_members_as_percent_of_their_mean_size": 96.2}, "rev-vdW-DF2 against r²SCAN+rVV10": {"on_each_member's_sign": {"agree": 4, "disagree": 0}, "on_each_pair's_order": {"agree": 4, "disagree": 0, "too_close_to_tell": 2}, "mean_difference": -0.113, "mean_absolute_difference_as_percent_of_the_mean_size": 35.2, "mean_absolute_difference_in_changes_between_members_as_percent_of_their_mean_size": 32.7}, "RPBE against r²SCAN+rVV10": {"on_each_member's_sign": {"agree": 4, "disagree": 0}, "on_each_pair's_order": {"agree": 3, "disagree": 1, "too_close_to_tell": 2}, "mean_difference": 0.09, "mean_absolute_difference_as_percent_of_the_mean_size": 28.1, "mean_absolute_difference_in_changes_between_members_as_percent_of_their_mean_size": 53.8}, "ωB97M-V on a cluster against r²SCAN+rVV10": {"on_each_member's_sign": {"agree": 4, "disagree": 0}, "on_each_pair's_order": {"agree": 5, "disagree": 0, "too_close_to_tell": 1}, "mean_difference": 0.245, "mean_absolute_difference_as_percent_of_the_mean_size": 76.6, "mean_absolute_difference_in_changes_between_members_as_percent_of_their_mean_size": 115.4}, "CCSD(T) on a cluster against r²SCAN+rVV10": {"on_each_member's_sign": {"agree": 3, "disagree": 0}, "on_each_pair's_order": {"agree": 3, "disagree": 0}, "mean_difference": 0.36, "mean_absolute_difference_as_percent_of_the_mean_size": 106.9, "mean_absolute_difference_in_changes_between_members_as_percent_of_their_mean_size": 37.5}}}, {"quantity": "the largest rise on the whole way from the reactants to the products, any desorption included, in eV", "methods_and_checks": [{"for": ["Ge(100)-(2×1), with one F on each dimer atom; site 1; (*Ge)GeF₃; bond to *Ge (a back bond)", "Ge(110), with one F on each top Ge atom; site 1; (*Ge)GeF₃; bond to *Ge (a back bond)", "Si(100)-(2×1), with one F on each dimer atom; site 1; (*Si)SiF₃; bond to *Si (a back bond)", "Si(110), with one F on each top Si atom; site 1; (*Si)SiF₃; bond to *Si (a back bond)", "Si(111), with one F on each top Si atom; site 1; (*Si)SiF₃; bond to *Si (a back bond)"], "about": "Plane-wave PAW DFT on slabs in the DFT code, with no zero-point terms. A learned potential proposed the structures, r²SCAN+rVV10 converged them, and any other method is a single point on those. For five abstractions of H from silanes and germane by H or Br atoms in the gas, whose measured activation energies are 0.03 to 0.22 eV, r²SCAN+rVV10 and HSE06-D3(BJ) gave no barrier, and CCSD(T) on r²SCAN+rVV10's paths was 67% too low, so all missed our mark. The highest step of one atom's removal didn't predict the measured activation energies of eight whole etches of Si and SiO₂, and missed our mark. Three of those, all by halogens or their atoms, had a stage for which no path to a stable product was found, and the other five were off by 0.8 eV on average (about 80%). RPBE has no dispersion term, so can put a state that dispersion binds, as it does a large adsorbed molecule, far too high. The methods' agreement is therefore also counted without it. A value “on a cluster” is a hybrid's on the slab, corrected to the named method on a cluster that is cut from it, and so isn't independent of that hybrid's."}, {"for": ["Ge(111), with one F on each top Ge atom; site 1; (*Ge)GeF₃; bond to *Ge (a back bond)"], "about": "Plane-wave PAW DFT on slabs in the DFT code, with no zero-point terms. A learned potential proposed the structures, r²SCAN+rVV10 converged them, and any other method is a single point on those. For five abstractions of H from silanes and germane by H or Br atoms in the gas, whose measured activation energies are 0.03 to 0.22 eV, r²SCAN+rVV10 and HSE06-D3(BJ) gave no barrier, and CCSD(T) on r²SCAN+rVV10's paths was 67% too low, so all missed our mark. The highest step of one atom's removal didn't predict the measured activation energies of eight whole etches of Si and SiO₂, and missed our mark. Three of those, all by halogens or their atoms, had a stage for which no path to a stable product was found, and the other five were off by 0.8 eV on average (about 80%). RPBE has no dispersion term, so can put a state that dispersion binds, as it does a large adsorbed molecule, far too high. The methods' agreement is therefore also counted without it."}], "members": [{"member": "Ge(100)-(2×1), with one F on each dimer atom; site 1; (*Ge)GeF₃; bond to *Ge (a back bond)", "note": "Its own record lists a doubt. Earlier steps left its group in a pit, and the value includes the relief of any strain there.", "r²SCAN+rVV10": 0.75, "HSE06-D3(BJ)": 0.65, "rev-vdW-DF2": 0.52, "RPBE": 0.0, "ωB97M-V on a cluster": 0.67}, {"member": "Ge(110), with one F on each top Ge atom; site 1; (*Ge)GeF₃; bond to *Ge (a back bond)", "note": "Its own record lists a doubt. Earlier steps left its group in a pit, and the value includes the relief of any strain there. Its path was found by leading the etchant in along one line, and a free one may react elsewhere first.", "r²SCAN+rVV10": 0.64, "HSE06-D3(BJ)": 0.5, "rev-vdW-DF2": 0.4, "RPBE": 0.44, "ωB97M-V on a cluster": 0.49}, {"member": "Ge(111), with one F on each top Ge atom; site 1; (*Ge)GeF₃; bond to *Ge (a back bond)", "note": "No path was found. A search for the etchant's first reaction there has a record of its own. In the surface before the step F76 lies 2.4 Å under Ge46, where it may not get directly from the gas. Earlier steps left its group in a pit, and the value includes the relief of any strain there. In r²SCAN+rVV10 a rough line to a product, with no converged saddle, rose by 0.15 eV, before any desorption."}, {"member": "Si(100)-(2×1), with one F on each dimer atom; site 1; (*Si)SiF₃; bond to *Si (a back bond)", "note": "Its own record lists a doubt. Earlier steps left its group in a pit, and the value includes the relief of any strain there. Its path was found by leading the etchant in along one line, and a free one may react elsewhere first.", "r²SCAN+rVV10": 0.5, "HSE06-D3(BJ)": 0.57, "rev-vdW-DF2": 0.39, "RPBE": 0.41}, {"member": "Si(110), with one F on each top Si atom; site 1; (*Si)SiF₃; bond to *Si (a back bond)", "note": "Its own record lists a doubt. Earlier steps left its group in a pit, and the value includes the relief of any strain there.", "r²SCAN+rVV10": 0.43, "CCSD(T) on a cluster": 0.81, "HSE06-D3(BJ)": 0.71, "rev-vdW-DF2": 0.3, "RPBE": 0.58, "ωB97M-V on a cluster": 0.74}, {"member": "Si(111), with one F on each top Si atom; site 1; (*Si)SiF₃; bond to *Si (a back bond)", "note": "Its own record lists a doubt. In the surface before the step F74 lies 2.4 Å under Si46, where it may not get directly from the gas. Earlier steps left its group in a pit, and the value includes the relief of any strain there.", "r²SCAN+rVV10": 0.41, "HSE06-D3(BJ)": 0.51, "rev-vdW-DF2": 0.32, "RPBE": 0.46}], "agreement": {"margin": 0.03, "all methods but RPBE and ωB97M-V on a cluster and CCSD(T) on a cluster": {"on_each_member's_sign": {"agree": 5, "disagree": 0}, "on_each_pair's_order": {"agree": 4, "disagree": 4, "too_close_to_tell": 2}}, "all methods": {"on_each_member's_sign": {"agree": 4, "disagree": 0, "too_close_to_tell": 1}, "on_each_pair's_order": {"agree": 0, "disagree": 8, "too_close_to_tell": 2}}, "HSE06-D3(BJ) against r²SCAN+rVV10": {"on_each_member's_sign": {"agree": 5, "disagree": 0}, "on_each_pair's_order": {"agree": 4, "disagree": 4, "too_close_to_tell": 2}, "mean_difference": 0.042, "mean_absolute_difference_as_percent_of_the_mean_size": 25.3, "mean_absolute_difference_in_changes_between_members_as_percent_of_their_mean_size": 116.9}, "rev-vdW-DF2 against r²SCAN+rVV10": {"on_each_member's_sign": {"agree": 5, "disagree": 0}, "on_each_pair's_order": {"agree": 8, "disagree": 0, "too_close_to_tell": 2}, "mean_difference": -0.16, "mean_absolute_difference_as_percent_of_the_mean_size": 29.3, "mean_absolute_difference_in_changes_between_members_as_percent_of_their_mean_size": 47.2}, "RPBE against r²SCAN+rVV10": {"on_each_member's_sign": {"agree": 4, "disagree": 0, "too_close_to_tell": 1}, "on_each_pair's_order": {"agree": 0, "disagree": 7, "too_close_to_tell": 3}, "mean_difference": -0.168, "mean_absolute_difference_as_percent_of_the_mean_size": 45.4, "mean_absolute_difference_in_changes_between_members_as_percent_of_their_mean_size": 230.3}, "ωB97M-V on a cluster against r²SCAN+rVV10": {"on_each_member's_sign": {"agree": 3, "disagree": 0}, "on_each_pair's_order": {"agree": 1, "disagree": 2}, "mean_difference": 0.0267, "mean_absolute_difference_as_percent_of_the_mean_size": 29.7, "mean_absolute_difference_in_changes_between_members_as_percent_of_their_mean_size": 143.8}}}, {"quantity": "the saddle's energy from the gas, in eV", "methods_and_checks": [{"for": ["Ge(100)-(2×1), with one F on each dimer atom; site 1; (*Ge)GeF₃; bond to *Ge (a back bond)", "Ge(110), with one F on each top Ge atom; site 1; (*Ge)GeF₃; bond to *Ge (a back bond)", "Si(100)-(2×1), with one F on each dimer atom; site 1; (*Si)SiF₃; bond to *Si (a back bond)", "Si(110), with one F on each top Si atom; site 1; (*Si)SiF₃; bond to *Si (a back bond)", "Si(111), with one F on each top Si atom; site 1; (*Si)SiF₃; bond to *Si (a back bond)"], "about": "Plane-wave PAW DFT on slabs in the DFT code, with no zero-point terms. A learned potential proposed the structures, r²SCAN+rVV10 converged them, and any other method is a single point on those. For five abstractions of H from silanes and germane by H or Br atoms in the gas, whose measured activation energies are 0.03 to 0.22 eV, r²SCAN+rVV10 and HSE06-D3(BJ) gave no barrier, and CCSD(T) on r²SCAN+rVV10's paths was 67% too low, so all missed our mark. The highest step of one atom's removal didn't predict the measured activation energies of eight whole etches of Si and SiO₂, and missed our mark. Three of those, all by halogens or their atoms, had a stage for which no path to a stable product was found, and the other five were off by 0.8 eV on average (about 80%). RPBE has no dispersion term, so can put a state that dispersion binds, as it does a large adsorbed molecule, far too high. The methods' agreement is therefore also counted without it. A value “on a cluster” is a hybrid's on the slab, corrected to the named method on a cluster that is cut from it, and so isn't independent of that hybrid's."}, {"for": ["Ge(111), with one F on each top Ge atom; site 1; (*Ge)GeF₃; bond to *Ge (a back bond)"], "about": "Plane-wave PAW DFT on slabs in the DFT code, with no zero-point terms. A learned potential proposed the structures, r²SCAN+rVV10 converged them, and any other method is a single point on those. For five abstractions of H from silanes and germane by H or Br atoms in the gas, whose measured activation energies are 0.03 to 0.22 eV, r²SCAN+rVV10 and HSE06-D3(BJ) gave no barrier, and CCSD(T) on r²SCAN+rVV10's paths was 67% too low, so all missed our mark. The highest step of one atom's removal didn't predict the measured activation energies of eight whole etches of Si and SiO₂, and missed our mark. Three of those, all by halogens or their atoms, had a stage for which no path to a stable product was found, and the other five were off by 0.8 eV on average (about 80%). RPBE has no dispersion term, so can put a state that dispersion binds, as it does a large adsorbed molecule, far too high. The methods' agreement is therefore also counted without it."}], "members": [{"member": "Ge(100)-(2×1), with one F on each dimer atom; site 1; (*Ge)GeF₃; bond to *Ge (a back bond)", "note": "Only a later part of the step has a saddle. Earlier steps left its group in a pit, and the value includes the relief of any strain there."}, {"member": "Ge(110), with one F on each top Ge atom; site 1; (*Ge)GeF₃; bond to *Ge (a back bond)", "note": "Its own record lists a doubt. Earlier steps left its group in a pit, and the value includes the relief of any strain there. Its path was found by leading the etchant in along one line, and a free one may react elsewhere first.", "r²SCAN+rVV10": 0.09, "HSE06-D3(BJ)": 0.23, "rev-vdW-DF2": -0.02, "RPBE": 0.44, "ωB97M-V on a cluster": 0.25}, {"member": "Ge(111), with one F on each top Ge atom; site 1; (*Ge)GeF₃; bond to *Ge (a back bond)", "note": "No path was found. A search for the etchant's first reaction there has a record of its own. In the surface before the step F76 lies 2.4 Å under Ge46, where it may not get directly from the gas. Earlier steps left its group in a pit, and the value includes the relief of any strain there. In r²SCAN+rVV10 a rough line to a product, with no converged saddle, had its top at +0.02 eV."}, {"member": "Si(100)-(2×1), with one F on each dimer atom; site 1; (*Si)SiF₃; bond to *Si (a back bond)", "note": "Its own record lists a doubt. Earlier steps left its group in a pit, and the value includes the relief of any strain there. Its path was found by leading the etchant in along one line, and a free one may react elsewhere first.", "r²SCAN+rVV10": 0.13, "CCSD(T) on a cluster": 0.54, "HSE06-D3(BJ)": 0.4, "rev-vdW-DF2": 0.02, "RPBE": 0.41, "ωB97M-V on a cluster": 0.45}, {"member": "Si(110), with one F on each top Si atom; site 1; (*Si)SiF₃; bond to *Si (a back bond)", "note": "Its own record lists a doubt. Earlier steps left its group in a pit, and the value includes the relief of any strain there.", "r²SCAN+rVV10": 0.27, "CCSD(T) on a cluster": 0.67, "HSE06-D3(BJ)": 0.55, "rev-vdW-DF2": 0.14, "RPBE": 0.58, "ωB97M-V on a cluster": 0.58}, {"member": "Si(111), with one F on each top Si atom; site 1; (*Si)SiF₃; bond to *Si (a back bond)", "note": "Its own record lists a doubt. In the surface before the step F74 lies 2.4 Å under Si46, where it may not get directly from the gas. Earlier steps left its group in a pit, and the value includes the relief of any strain there.", "r²SCAN+rVV10": 0.14, "CCSD(T) on a cluster": 0.48, "HSE06-D3(BJ)": 0.38, "rev-vdW-DF2": 0.05, "RPBE": 0.46, "ωB97M-V on a cluster": 0.39}], "agreement": {"margin": 0.03, "all methods but RPBE and ωB97M-V on a cluster and CCSD(T) on a cluster": {"on_each_member's_sign": {"agree": 2, "disagree": 0, "too_close_to_tell": 2}, "on_each_pair's_order": {"agree": 5, "disagree": 0, "too_close_to_tell": 1}}, "all methods": {"on_each_member's_sign": {"agree": 2, "disagree": 0, "too_close_to_tell": 2}, "on_each_pair's_order": {"agree": 3, "disagree": 1, "too_close_to_tell": 2}}, "HSE06-D3(BJ) against r²SCAN+rVV10": {"on_each_member's_sign": {"agree": 4, "disagree": 0}, "on_each_pair's_order": {"agree": 5, "disagree": 0, "too_close_to_tell": 1}, "mean_difference": 0.233, "mean_absolute_difference_as_percent_of_the_mean_size": 147.6, "mean_absolute_difference_in_changes_between_members_as_percent_of_their_mean_size": 81.8}, "rev-vdW-DF2 against r²SCAN+rVV10": {"on_each_member's_sign": {"agree": 2, "disagree": 0, "too_close_to_tell": 2}, "on_each_pair's_order": {"agree": 5, "disagree": 0, "too_close_to_tell": 1}, "mean_difference": -0.11, "mean_absolute_difference_as_percent_of_the_mean_size": 69.8, "mean_absolute_difference_in_changes_between_members_as_percent_of_their_mean_size": 21.8}, "RPBE against r²SCAN+rVV10": {"on_each_member's_sign": {"agree": 4, "disagree": 0}, "on_each_pair's_order": {"agree": 3, "disagree": 0, "too_close_to_tell": 3}, "mean_difference": 0.315, "mean_absolute_difference_as_percent_of_the_mean_size": 200.0, "mean_absolute_difference_in_changes_between_members_as_percent_of_their_mean_size": 40.0}, "ωB97M-V on a cluster against r²SCAN+rVV10": {"on_each_member's_sign": {"agree": 4, "disagree": 0}, "on_each_pair's_order": {"agree": 5, "disagree": 0, "too_close_to_tell": 1}, "mean_difference": 0.26, "mean_absolute_difference_as_percent_of_the_mean_size": 165.1, "mean_absolute_difference_in_changes_between_members_as_percent_of_their_mean_size": 98.2}, "CCSD(T) on a cluster against r²SCAN+rVV10": {"on_each_member's_sign": {"agree": 3, "disagree": 0}, "on_each_pair's_order": {"agree": 2, "disagree": 0, "too_close_to_tell": 1}, "mean_difference": 0.383, "mean_absolute_difference_as_percent_of_the_mean_size": 213.0, "mean_absolute_difference_in_changes_between_members_as_percent_of_their_mean_size": 50.0}}}, {"quantity": "the reaction energy, in eV", "methods_and_checks": [{"for": ["Ge(100)-(2×1), with one F on each dimer atom; site 1; (*Ge)GeF₃; bond to *Ge (a back bond)", "Ge(110), with one F on each top Ge atom; site 1; (*Ge)GeF₃; bond to *Ge (a back bond)", "Si(100)-(2×1), with one F on each dimer atom; site 1; (*Si)SiF₃; bond to *Si (a back bond)", "Si(110), with one F on each top Si atom; site 1; (*Si)SiF₃; bond to *Si (a back bond)", "Si(111), with one F on each top Si atom; site 1; (*Si)SiF₃; bond to *Si (a back bond)"], "about": "Plane-wave PAW DFT on slabs in the DFT code, with no zero-point terms. A learned potential proposed the structures, r²SCAN+rVV10 converged them, and any other method is a single point on those. For five abstractions of H from silanes and germane by H or Br atoms in the gas, whose measured activation energies are 0.03 to 0.22 eV, r²SCAN+rVV10 and HSE06-D3(BJ) gave no barrier, and CCSD(T) on r²SCAN+rVV10's paths was 67% too low, so all missed our mark. The highest step of one atom's removal didn't predict the measured activation energies of eight whole etches of Si and SiO₂, and missed our mark. Three of those, all by halogens or their atoms, had a stage for which no path to a stable product was found, and the other five were off by 0.8 eV on average (about 80%). RPBE has no dispersion term, so can put a state that dispersion binds, as it does a large adsorbed molecule, far too high. The methods' agreement is therefore also counted without it. A value “on a cluster” is a hybrid's on the slab, corrected to the named method on a cluster that is cut from it, and so isn't independent of that hybrid's."}, {"for": ["Ge(111), with one F on each top Ge atom; site 1; (*Ge)GeF₃; bond to *Ge (a back bond)"], "about": "Plane-wave PAW DFT on slabs in the DFT code, with no zero-point terms. A learned potential proposed the structures, r²SCAN+rVV10 converged them, and any other method is a single point on those. For five abstractions of H from silanes and germane by H or Br atoms in the gas, whose measured activation energies are 0.03 to 0.22 eV, r²SCAN+rVV10 and HSE06-D3(BJ) gave no barrier, and CCSD(T) on r²SCAN+rVV10's paths was 67% too low, so all missed our mark. The highest step of one atom's removal didn't predict the measured activation energies of eight whole etches of Si and SiO₂, and missed our mark. Three of those, all by halogens or their atoms, had a stage for which no path to a stable product was found, and the other five were off by 0.8 eV on average (about 80%). RPBE has no dispersion term, so can put a state that dispersion binds, as it does a large adsorbed molecule, far too high. The methods' agreement is therefore also counted without it."}], "members": [{"member": "Ge(100)-(2×1), with one F on each dimer atom; site 1; (*Ge)GeF₃; bond to *Ge (a back bond)", "note": "Its own record lists a doubt. Earlier steps left its group in a pit, and the value includes the relief of any strain there.", "r²SCAN+rVV10": -0.98, "HSE06-D3(BJ)": -1.09, "rev-vdW-DF2": -1.23, "RPBE": -2.12, "ωB97M-V on a cluster": -0.91}, {"member": "Ge(110), with one F on each top Ge atom; site 1; (*Ge)GeF₃; bond to *Ge (a back bond)", "note": "Its own record lists a doubt. Earlier steps left its group in a pit, and the value includes the relief of any strain there.", "r²SCAN+rVV10": -1.43, "HSE06-D3(BJ)": -1.67, "rev-vdW-DF2": -1.79, "RPBE": -3.0, "ωB97M-V on a cluster": -1.51}, {"member": "Ge(111), with one F on each top Ge atom; site 1; (*Ge)GeF₃; bond to *Ge (a back bond)", "note": "Its own record lists a doubt. A search for the etchant's first reaction there has a record of its own. In the surface before the step F76 lies 2.4 Å under Ge46, where it may not get directly from the gas. Earlier steps left its group in a pit, and the value includes the relief of any strain there.", "r²SCAN+rVV10": -1.35, "HSE06-D3(BJ)": -1.44, "rev-vdW-DF2": -1.5, "RPBE": -2.3}, {"member": "Si(100)-(2×1), with one F on each dimer atom; site 1; (*Si)SiF₃; bond to *Si (a back bond)", "note": "Its own record lists a doubt. Earlier steps left its group in a pit, and the value includes the relief of any strain there.", "r²SCAN+rVV10": -1.69, "CCSD(T) on a cluster": -1.7, "HSE06-D3(BJ)": -1.69, "rev-vdW-DF2": -1.75, "RPBE": -2.49, "ωB97M-V on a cluster": -1.61}, {"member": "Si(110), with one F on each top Si atom; site 1; (*Si)SiF₃; bond to *Si (a back bond)", "note": "Its own record lists a doubt. Earlier steps left its group in a pit, and the value includes the relief of any strain there.", "r²SCAN+rVV10": -2.61, "HSE06-D3(BJ)": -2.73, "rev-vdW-DF2": -2.77, "RPBE": -3.97}, {"member": "Si(111), with one F on each top Si atom; site 1; (*Si)SiF₃; bond to *Si (a back bond)", "note": "Its own record lists a doubt. In the surface before the step F74 lies 2.4 Å under Si46, where it may not get directly from the gas. Earlier steps left its group in a pit, and the value includes the relief of any strain there.", "r²SCAN+rVV10": -2.12, "CCSD(T) on a cluster": -2.17, "HSE06-D3(BJ)": -2.15, "rev-vdW-DF2": -2.15, "RPBE": -2.86, "ωB97M-V on a cluster": -2.08}], "agreement": {"margin": 0.03, "all methods but RPBE and ωB97M-V on a cluster and CCSD(T) on a cluster": {"on_each_member's_sign": {"agree": 6, "disagree": 0}, "on_each_pair's_order": {"agree": 14, "disagree": 1}}, "all methods": {"on_each_member's_sign": {"agree": 6, "disagree": 0}, "on_each_pair's_order": {"agree": 13, "disagree": 2}}, "HSE06-D3(BJ) against r²SCAN+rVV10": {"on_each_member's_sign": {"agree": 6, "disagree": 0}, "on_each_pair's_order": {"agree": 14, "disagree": 0, "too_close_to_tell": 1}, "mean_difference": -0.0983, "mean_absolute_difference_as_percent_of_the_mean_size": 5.8, "mean_absolute_difference_in_changes_between_members_as_percent_of_their_mean_size": 13.9}, "rev-vdW-DF2 against r²SCAN+rVV10": {"on_each_member's_sign": {"agree": 6, "disagree": 0}, "on_each_pair's_order": {"agree": 14, "disagree": 1}, "mean_difference": -0.168, "mean_absolute_difference_as_percent_of_the_mean_size": 9.9, "mean_absolute_difference_in_changes_between_members_as_percent_of_their_mean_size": 20.8}, "RPBE against r²SCAN+rVV10": {"on_each_member's_sign": {"agree": 6, "disagree": 0}, "on_each_pair's_order": {"agree": 13, "disagree": 2}, "mean_difference": -1.09, "mean_absolute_difference_as_percent_of_the_mean_size": 64.4, "mean_absolute_difference_in_changes_between_members_as_percent_of_their_mean_size": 56.2}, "ωB97M-V on a cluster against r²SCAN+rVV10": {"on_each_member's_sign": {"agree": 4, "disagree": 0}, "on_each_pair's_order": {"agree": 6, "disagree": 0}, "mean_difference": 0.0275, "mean_absolute_difference_as_percent_of_the_mean_size": 4.3, "mean_absolute_difference_in_changes_between_members_as_percent_of_their_mean_size": 13.9}, "CCSD(T) on a cluster against r²SCAN+rVV10": {"on_each_member's_sign": {"agree": 2, "disagree": 0}, "on_each_pair's_order": {"agree": 1, "disagree": 0}, "mean_difference": -0.03, "mean_absolute_difference_as_percent_of_the_mean_size": 1.6, "mean_absolute_difference_in_changes_between_members_as_percent_of_their_mean_size": 9.3}}}, {"quantity": "the adsorption energy, in eV", "methods_and_checks": ["Plane-wave PAW DFT on slabs in the DFT code, with no zero-point terms. A learned potential proposed the structures, r²SCAN+rVV10 converged them, and any other method is a single point on those. For five abstractions of H from silanes and germane by H or Br atoms in the gas, whose measured activation energies are 0.03 to 0.22 eV, r²SCAN+rVV10 and HSE06-D3(BJ) gave no barrier, and CCSD(T) on r²SCAN+rVV10's paths was 67% too low, so all missed our mark. The highest step of one atom's removal didn't predict the measured activation energies of eight whole etches of Si and SiO₂, and missed our mark. Three of those, all by halogens or their atoms, had a stage for which no path to a stable product was found, and the other five were off by 0.8 eV on average (about 80%). RPBE has no dispersion term, so can put a state that dispersion binds, as it does a large adsorbed molecule, far too high. The methods' agreement is therefore also counted without it. A value “on a cluster” is a hybrid's on the slab, corrected to the named method on a cluster that is cut from it, and so isn't independent of that hybrid's."], "members": [{"member": "Ge(110), with one F on each top Ge atom; site 1; (*Ge)GeF₃; bond to *Ge (a back bond)", "note": "Its own record lists a doubt. Earlier steps left its group in a pit, and the value includes the relief of any strain there.", "r²SCAN+rVV10": -0.18, "HSE06-D3(BJ)": -0.16, "rev-vdW-DF2": -0.16, "RPBE": 0.09, "ωB97M-V on a cluster": -0.16}, {"member": "Si(100)-(2×1), with one F on each dimer atom; site 1; (*Si)SiF₃; bond to *Si (a back bond)", "note": "Its own record lists a doubt. Earlier steps left its group in a pit, and the value includes the relief of any strain there.", "r²SCAN+rVV10": -0.17, "CCSD(T) on a cluster": -0.16, "HSE06-D3(BJ)": -0.17, "rev-vdW-DF2": -0.18, "RPBE": 0.06, "ωB97M-V on a cluster": -0.16}, {"member": "Si(110), with one F on each top Si atom; site 1; (*Si)SiF₃; bond to *Si (a back bond)", "note": "Its own record lists a doubt. Earlier steps left its group in a pit, and the value includes the relief of any strain there.", "r²SCAN+rVV10": -0.16, "CCSD(T) on a cluster": -0.15, "HSE06-D3(BJ)": -0.16, "rev-vdW-DF2": -0.16, "RPBE": 0.04, "ωB97M-V on a cluster": -0.16}, {"member": "Si(111), with one F on each top Si atom; site 1; (*Si)SiF₃; bond to *Si (a back bond)", "note": "Its own record lists a doubt. In the surface before the step F74 lies 2.4 Å under Si46, where it may not get directly from the gas. Earlier steps left its group in a pit, and the value includes the relief of any strain there.", "r²SCAN+rVV10": -0.13, "CCSD(T) on a cluster": -0.1, "HSE06-D3(BJ)": -0.13, "rev-vdW-DF2": -0.14, "RPBE": 0.06, "ωB97M-V on a cluster": -0.12}], "agreement": {"margin": 0.03, "all methods but RPBE and ωB97M-V on a cluster and CCSD(T) on a cluster": {"on_each_member's_sign": {"agree": 4, "disagree": 0}, "on_each_pair's_order": {"agree": 1, "disagree": 0, "too_close_to_tell": 5}}, "all methods": {"on_each_member's_sign": {"agree": 0, "disagree": 4}, "on_each_pair's_order": {"agree": 0, "disagree": 0, "too_close_to_tell": 6}}, "HSE06-D3(BJ) against r²SCAN+rVV10": {"on_each_member's_sign": {"agree": 4, "disagree": 0}, "on_each_pair's_order": {"agree": 1, "disagree": 0, "too_close_to_tell": 5}, "mean_difference": 0.005, "mean_absolute_difference_as_percent_of_the_mean_size": 3.1, "mean_absolute_difference_in_changes_between_members_as_percent_of_their_mean_size": null}, "rev-vdW-DF2 against r²SCAN+rVV10": {"on_each_member's_sign": {"agree": 4, "disagree": 0}, "on_each_pair's_order": {"agree": 1, "disagree": 0, "too_close_to_tell": 5}, "mean_difference": 0.0, "mean_absolute_difference_as_percent_of_the_mean_size": 6.2, "mean_absolute_difference_in_changes_between_members_as_percent_of_their_mean_size": null}, "RPBE against r²SCAN+rVV10": {"on_each_member's_sign": {"agree": 0, "disagree": 4}, "on_each_pair's_order": {"agree": 0, "disagree": 0, "too_close_to_tell": 6}, "mean_difference": 0.223, "mean_absolute_difference_as_percent_of_the_mean_size": 139.1, "mean_absolute_difference_in_changes_between_members_as_percent_of_their_mean_size": null}, "ωB97M-V on a cluster against r²SCAN+rVV10": {"on_each_member's_sign": {"agree": 4, "disagree": 0}, "on_each_pair's_order": {"agree": 2, "disagree": 0, "too_close_to_tell": 4}, "mean_difference": 0.01, "mean_absolute_difference_as_percent_of_the_mean_size": 6.3, "mean_absolute_difference_in_changes_between_members_as_percent_of_their_mean_size": null}, "CCSD(T) on a cluster against r²SCAN+rVV10": {"on_each_member's_sign": {"agree": 3, "disagree": 0}, "on_each_pair's_order": {"agree": 1, "disagree": 0, "too_close_to_tell": 2}, "mean_difference": 0.0167, "mean_absolute_difference_as_percent_of_the_mean_size": 10.9, "mean_absolute_difference_in_changes_between_members_as_percent_of_their_mean_size": null}}}]}